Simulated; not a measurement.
{"material": "amorphous SiO₂/largely crystalline HfO₂ with an oxide layer of 75% Ti and 25% Mg", "family": "dipole layers between amorphous silica and largely crystalline hafnia", "design": {"dopant": "Mg", "codopant": "Ti", "share": 75}, "added_cations_1e14_per_cm2": {"Mg": 1.81, "Ti": 5.44}, "method": "Learned potentials made this structure. NEP89 quenched the two films, and PET-MAD relaxed them, and then, with every mass set to 25 u, melted the middle of the stack at 5000 K, held it at 3200 K for 4.5 ps, cooled it to 1400 K in 9 ps and then to 100 K, and relaxed it. r²SCAN at 500 eV (PAW, Γ point, dipole correction) then relaxed it for up to 12 steps, towards 0.12 eV/Å. Atoms tagged 0 stayed where the potentials put them, and those tagged 2 moved as one body. The undoped stacks' and crystalline oxides' values were calculated beforehand in the DFT code, with the same PAW files. A threshold shift is the vacuum step of a blank, which is the same stack with a layer of HfO₂, less this stack's.", "check_against_measurements": "This method missed its check: for six elements, differences between mean shifts were 0.32 V off, where 0.25 was allowed and predicting no change gives 0.44. That supports a large change's direction, and not its size. The other quantities are unchecked. Measured with Ti alone, in other stacks: about +0.25 V for 1 nm of its oxide (Maeng et al., Applied Physics Letters 96, 082905, 2010).", "limits": "There is no silicon channel, gate metal or fixed charge, and the layer was put at the interface by hand. The potentials have no explicit long-range electrostatics. PET-MAD's energies favour large dipoles more than r²SCAN's do, so it probably exaggerates differences between layers. The slab's free faces can set its gap. The melt's height is fixed by an assumed volume for each oxide, which the added thickness mostly repeats.", "note": "This is one small glass. Its step scatters from glass to glass by 0.6 to 1.2 V, depending on the layer, so only the mean of many is a prediction. A state's shares are as the DFT code divides it among the atoms, and another division would give other shares.", "zero_of_the_shifts": "The blank only adds HfO₂ to HfO₂, which should shift nothing, yet its vacuum step lies 0.26 ± 0.05 V from that of the stack with no layer, for an unknown cause. So the zero of these shifts is unsure by about that much, and those from the blank were mostly more negative than the measured ones. This layer's mean shift is negative from the blank and positive from the stack with no layer, so the calculation doesn't show which way it moves a threshold.", "threshold_shift_of_all_cells_V": {"mean": -0.209, "standard_error": 0.064, "cells": 125, "mean_from_the_stack_with_no_layer": 0.057}, "r2SCAN": {"vacuum_step_hafnia_less_silica_eV": -1.172, "slab_gap_eV": 3.324, "highest_filled_state_shares": {"Si": 0.0, "O": 0.96, "Hf": 0.04, "Ti": 0.0, "Mg": 0.0}, "lowest_empty_state_shares": {"Si": 0.0, "O": 0.19, "Hf": 0.03, "Ti": 0.78, "Mg": 0.0}, "threshold_shift_V": -0.803, "largest_force_left_eV_per_angstrom": 0.105, "dopants": {"Mg": {"effective_coordination_number": 5.14, "oxygen_bond_angstrom": 2.089, "share_of_its_oxygens_on_Si": 0.18, "share_of_its_oxygens_on_Hf": 0.91}, "Ti": {"effective_coordination_number": 4.37, "oxygen_bond_angstrom": 1.879, "share_of_its_oxygens_on_Si": 0.23, "share_of_its_oxygens_on_Hf": 0.73}}, "Si_O_Si_bridges": 44, "oxygens_on_one_Si": 8, "O_O_bonds": 0}, "structure_from_the_learned_potentials": {"cell_angstrom": [10.5, 10.5, 29.0], "elements": "Si Si O O O Si O Si Si O O Si O O Si O O O O O O Si O O Si Si Si Si O O O Si O O O O Si O Si O O O O O Si O O O Si O O Si O Si O O Si O O O Si O Si O O O O O Si O Si O O O O Hf O Hf O Hf O O Hf O Hf Hf O O Hf O O O Hf O Hf O Hf O O O Hf O Hf O Hf Hf O Hf O O O O O O O O O O O O Hf O O O O Hf Hf O O Hf O O O Hf Hf Hf O Hf O O Hf O O O O O Ti O O Ti O Ti Mg O O Mg O O O O Ti O Ti O O Ti", "tags": "0110110001000111101101101011110110011101111111001001001110100000110001002121111122221222211212122111112211122121112121212212121212222122211122111111111111111111111111", "positions_angstrom": [[5.265, 9.789, 6.352], [7.521, 5.78, 9.385], [2.973, 4.048, 13.116], [4.364, 3.748, 6.756], [8.689, 5.488, 10.469], [2.021, 3.911, 14.487], [2.082, 4.79, 7.407], [4.171, 7.804, 8.365], [0.012, 1.104, 7.078], [3.561, 9.681, 12.144], [4.382, 6.175, 8.084], [0.307, 8.926, 6.087], [2.952, 1.602, 7.561], [7.305, 1.872, 13.266], [8.138, 8.974, 11.151], [0.746, 7.854, 18.816], [8.367, 4.268, 13.05], [5.263, 8.869, 7.729], [0.051, 4.138, 11.584], [3.446, 7.943, 18.863], [6.665, 4.502, 8.877], [3.705, 8.254, 12.9], [1.786, 2.93, 9.296], [0.81, 10.486, 6.19], [8.194, 0.529, 13.232], [8.231, 9.89, 6.324], [0.875, 7.257, 12.059], [5.569, 7.83, 10.814], [5.639, 3.774, 12.951], [1.581, 0.859, 12.376], [0.596, 0.721, 8.576], [7.132, 3.288, 12.51], [0.365, 4.273, 14.282], [3.448, 6.298, 5.716], [4.139, 8.991, 5.425], [6.565, 9.098, 10.721], [3.011, 0.616, 11.667], [6.992, 3.012, 10.906], [2.056, 1.378, 8.894], [2.418, 7.276, 12.639], [9.074, 8.403, 9.938], [8.5, 10.454, 11.714], [6.408, 6.619, 10.191], [3.595, 5.325, 18.382], [10.274, 5.164, 10.338], [4.008, 1.822, 12.08], [1.498, 8.148, 5.296], [10.365, 4.466, 8.883], [9.957, 4.734, 12.98], [6.758, 9.815, 5.665], [2.825, 8.132, 7.506], [5.839, 3.447, 9.807], [8.307, 6.558, 8.176], [2.994, 7.885, 5.899], [4.209, 8.04, 9.94], [2.83, 0.576, 10.049], [4.213, 3.43, 12.226], [8.932, 0.849, 6.715], [1.62, 10.251, 14.995], [9.318, 9.075, 5.398], [3.603, 5.219, 6.976], [0.397, 2.699, 6.968], [4.455, 2.186, 7.363], [5.073, 0.924, 6.526], [4.53, 3.958, 10.685], [0.73, 6.493, 10.582], [5.297, 2.321, 8.762], [10.45, 8.149, 7.505], [1.056, 3.74, 8.077], [5.032, 7.519, 12.304], [9.045, 8.014, 8.335], [8.076, 9.159, 7.757], [2.107, 5.593, 23.644], [4.217, 9.98, 16.976], [9.102, 5.593, 23.641], [0.477, 9.186, 16.28], [8.415, 6.809, 19.271], [7.266, 8.613, 19.406], [4.061, 7.015, 16.567], [6.549, 1.382, 19.88], [9.096, 2.783, 23.7], [2.101, 0.342, 23.65], [0.354, 1.634, 23.278], [0.357, 0.381, 21.695], [7.192, 5.785, 15.99], [9.109, 9.472, 22.181], [9.107, 0.344, 23.652], [0.353, 3.107, 21.892], [3.854, 6.882, 23.277], [4.022, 8.602, 14.448], [4.625, 1.421, 19.255], [5.604, 8.032, 23.704], [7.496, 4.77, 19.091], [5.6, 0.342, 23.637], [3.779, 9.966, 19.026], [7.362, 0.375, 21.694], [2.105, 4.22, 22.173], [9.392, 4.427, 19.953], [2.075, 3.799, 20.053], [2.303, 2.39, 17.885], [3.844, 3.366, 19.134], [5.609, 9.715, 20.083], [9.1, 4.218, 22.175], [7.34, 5.629, 21.694], [0.595, 3.187, 18.718], [0.292, 10.152, 19.315], [0.977, 7.253, 16.211], [5.597, 4.222, 22.177], [2.107, 2.785, 23.701], [9.972, 2.728, 17.077], [2.104, 8.035, 23.703], [10.171, 1.526, 19.312], [2.116, 9.902, 20.11], [4.558, 1.461, 15.234], [7.359, 8.353, 21.892], [7.406, 1.724, 16.329], [5.6, 5.59, 23.655], [9.147, 9.248, 20.096], [3.842, 0.373, 21.689], [2.477, 4.896, 15.678], [5.605, 9.464, 22.174], [5.597, 2.783, 23.701], [0.68, 5.336, 18.193], [3.856, 8.349, 21.884], [6.001, 4.346, 15.357], [3.849, 1.633, 23.27], [2.183, 6.738, 17.712], [3.852, 3.097, 21.876], [4.776, 3.13, 17.267], [7.354, 6.882, 23.279], [0.357, 8.353, 21.882], [0.359, 5.63, 21.69], [7.347, 3.103, 21.882], [10.254, 6.37, 19.751], [0.357, 6.886, 23.272], [2.106, 9.471, 22.175], [3.859, 5.626, 21.693], [2.801, 1.095, 16.211], [10.353, 6.325, 12.938], [9.862, 8.956, 14.632], [7.35, 1.636, 23.273], [9.11, 8.033, 23.704], [1.779, 10.22, 17.63], [2.007, 2.392, 14.986], [9.671, 10.2, 17.427], [6.087, 8.24, 17.786], [8.219, 8.152, 14.212], [5.693, 3.901, 19.991], [6.11, 5.569, 17.735], [8.725, 1.506, 17.574], [0.462, 8.82, 12.176], [4.96, 8.489, 15.999], [10.273, 5.492, 16.112], [8.175, 7.924, 12.42], [6.563, 7.651, 15.271], [4.285, 4.921, 16.435], [8.819, 6.468, 15.056], [7.682, 2.702, 18.824], [7.453, 0.177, 18.683], [9.692, 0.922, 13.736], [5.815, 2.519, 15.895], [5.96, 7.059, 20.033], [4.996, 6.849, 18.618], [8.51, 5.004, 17.259], [7.477, 9.89, 14.121], [0.538, 10.275, 13.375]]}, "structure_after_r2SCAN": {"cell_angstrom": [10.5, 10.5, 29.0], "elements": "Si Si O O O Si O Si Si O O Si O O Si O O O O O O Si O O Si Si Si Si O O O Si O O O O Si O Si O O O O O Si O O O Si O O Si O Si O O Si O O O Si O Si O O O O O Si O Si O O O O Hf O Hf O Hf O O Hf O Hf Hf O O Hf O O O Hf O Hf O Hf O O O Hf O Hf O Hf Hf O Hf O O O O O O O O O O O O Hf O O O O Hf Hf O O Hf O O O Hf Hf Hf O Hf O O Hf O O O O O Ti O O Ti O Ti Mg O O Mg O O O O Ti O Ti O O Ti", "tags": "0110110001000111101101101011110110011101111111001001001110100000110001002121111122221222211212122111112211122121112121212212121212222122211122111111111111111111111111", "positions_angstrom": [[5.265, 9.789, 6.352], [7.524, 5.777, 9.38], [3.004, 3.913, 13.089], [4.364, 3.748, 6.756], [8.652, 5.419, 10.481], [2.101, 3.645, 14.461], [2.082, 4.79, 7.407], [4.171, 7.804, 8.365], [0.012, 1.104, 7.078], [3.501, 9.594, 12.197], [4.382, 6.175, 8.084], [0.307, 8.926, 6.087], [2.952, 1.602, 7.561], [7.303, 1.721, 13.338], [8.16, 8.912, 11.161], [0.998, 7.074, 18.739], [8.436, 4.075, 13.054], [5.263, 8.869, 7.729], [0.062, 4.034, 11.543], [3.676, 7.268, 18.529], [6.665, 4.502, 8.877], [3.651, 8.112, 12.853], [1.792, 2.929, 9.294], [0.81, 10.486, 6.19], [8.239, 0.373, 13.298], [8.231, 9.89, 6.324], [0.849, 7.142, 12.05], [5.574, 7.822, 10.805], [5.66, 3.637, 12.948], [1.551, 0.809, 12.323], [0.596, 0.721, 8.576], [7.159, 3.146, 12.533], [0.452, 4.008, 14.248], [3.448, 6.298, 5.716], [4.139, 8.991, 5.425], [6.58, 9.081, 10.761], [2.991, 0.532, 11.65], [7.009, 2.918, 10.914], [2.056, 1.378, 8.894], [2.409, 7.112, 12.534], [9.084, 8.397, 9.925], [8.542, 10.375, 11.756], [6.412, 6.625, 10.163], [3.702, 4.627, 18.247], [10.234, 5.099, 10.346], [4.031, 1.716, 12.028], [1.498, 8.148, 5.296], [10.365, 4.466, 8.883], [10.022, 4.556, 12.982], [6.758, 9.815, 5.665], [2.825, 8.132, 7.506], [5.874, 3.419, 9.811], [8.307, 6.558, 8.176], [2.994, 7.885, 5.899], [4.216, 8.059, 9.934], [2.824, 0.529, 10.027], [4.243, 3.317, 12.194], [8.932, 0.849, 6.715], [1.747, 10.032, 14.848], [9.318, 9.075, 5.398], [3.603, 5.219, 6.976], [0.397, 2.699, 6.968], [4.455, 2.186, 7.363], [5.073, 0.924, 6.526], [4.566, 3.919, 10.691], [0.665, 6.426, 10.577], [5.297, 2.321, 8.762], [10.45, 8.149, 7.505], [1.056, 3.74, 8.077], [5.022, 7.464, 12.271], [9.045, 8.014, 8.335], [8.076, 9.159, 7.757], [2.262, 4.728, 23.481], [4.579, 9.403, 16.873], [9.258, 4.728, 23.478], [0.749, 8.763, 16.09], [8.625, 6.059, 19.314], [7.465, 7.853, 19.239], [4.475, 6.295, 16.363], [6.688, 0.648, 19.739], [9.251, 1.919, 23.537], [2.257, -0.522, 23.487], [0.509, 0.77, 23.115], [0.513, -0.484, 21.532], [7.143, 5.55, 16.09], [9.265, 8.607, 22.018], [9.263, -0.521, 23.489], [0.508, 2.242, 21.729], [4.01, 6.018, 23.113], [3.856, 8.232, 14.455], [4.761, 0.716, 19.104], [5.76, 7.168, 23.54], [7.636, 4.085, 19.018], [5.756, -0.523, 23.474], [3.898, 9.292, 18.857], [7.518, -0.489, 21.531], [2.261, 3.355, 22.01], [9.589, 3.636, 19.77], [2.213, 3.081, 19.909], [2.407, 1.771, 17.764], [3.954, 2.661, 18.965], [5.76, 8.91, 19.871], [9.256, 3.353, 22.012], [7.496, 4.764, 21.531], [0.67, 2.503, 18.589], [0.456, 9.438, 19.202], [1.088, 6.807, 16.071], [5.753, 3.358, 22.014], [2.262, 1.92, 23.538], [10.046, 2.032, 16.97], [2.26, 7.17, 23.539], [10.332, 0.809, 19.202], [2.263, 9.079, 19.965], [4.815, 0.879, 14.877], [7.515, 7.488, 21.728], [7.5, 1.081, 16.21], [5.755, 4.726, 23.492], [9.323, 8.5, 19.937], [3.998, -0.491, 21.526], [2.583, 4.576, 15.697], [5.761, 8.599, 22.01], [5.753, 1.918, 23.538], [0.79, 4.65, 17.97], [4.011, 7.484, 21.72], [6.233, 3.862, 15.355], [4.005, 0.768, 23.107], [2.32, 6.027, 17.439], [4.007, 2.232, 21.713], [4.703, 2.309, 16.916], [7.509, 6.017, 23.115], [0.513, 7.488, 21.718], [0.515, 4.765, 21.526], [7.503, 2.238, 21.719], [10.485, 5.621, 19.636], [0.513, 6.022, 23.109], [2.262, 8.606, 22.012], [4.014, 4.761, 21.529], [3.157, 0.75, 16.056], [10.396, 6.159, 12.986], [9.985, 8.698, 14.534], [7.506, 0.772, 23.109], [9.265, 7.168, 23.541], [2.088, 9.61, 17.489], [2.293, 2.131, 14.94], [9.892, 9.526, 17.319], [6.627, 7.186, 17.518], [8.312, 7.91, 14.159], [5.83, 3.078, 19.872], [6.138, 4.642, 17.741], [8.828, 0.806, 17.458], [0.478, 8.712, 12.128], [5.054, 7.953, 15.786], [10.197, 5.158, 16.117], [8.246, 7.783, 12.352], [6.577, 7.342, 14.93], [4.46, 4.226, 16.312], [8.804, 6.254, 15.164], [7.813, 1.978, 18.704], [7.619, -0.553, 18.548], [9.724, 0.778, 13.818], [6.046, 1.956, 15.584], [6.107, 6.308, 19.876], [5.129, 6.064, 18.476], [8.551, 4.568, 17.166], [7.574, 9.664, 14.127], [0.579, 10.156, 13.343]]}, "run_times": ["melt and quench of 2 cells with the learned potential PET-MAD, 64 runs (166 atoms): 2,293 to 5,733 s each on 4 vCPUs (AMD EPYC, Intel Xeon).", "r²SCAN relaxation, 127 runs (166 atoms): 90 to 1,188 s each on 16 vCPUs (AMD EPYC, Intel Xeon).", "HSE06 single point, 4 runs (166 atoms): 429 to 590 s each on 16 vCPUs (AMD EPYC)."]}